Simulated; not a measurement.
{"formula": "Y3MgO", "space_group": "Pm-3m", "property": "plasma frequency and Fermi velocity", "method": {"name": "r²SCAN", "program": "The DFT code and BoltzTraP2 26.3.1", "known_error": "In our tests on 28 metals, its plasma frequencies missed the measured ones by 13% in the median and were mostly too high, most of all in the magnets Fe and FeSn, at 1.7 and 2.6 times the measured."}, "notes": ["BoltzTraP2 interpolated the bands from 85 irreducible k-points. The sums over the Fermi surface are at 300 K, without spin–orbit coupling. The plasma frequency is Drude's, unscreened. All electrons are taken to have one mean free path λ, which isn't calculated. Correlations that make electrons heavier are left out."], "values": {"plasma_frequency_eV": 3.0, "rms_fermi_velocity_1e5_m_per_s": 4.19, "resistivity_times_mean_free_path_1e-16_ohm_m2": 23.2}, "structure": {"cell": {"a": 4.835}, "sites": [["Y", "3c", 0, 0.5, 0.5], ["Mg", "1a", 0, 0, 0], ["O", "1b", 0.5, 0.5, 0.5]], "relaxed_in": "r²SCAN", "starting_structure": "a calculated one from the Alexandria database"}, "ground_state": {"method": "r²SCAN", "program": "dft", "energy_above_hull_meV_per_atom": 28, "magnetic_order": "none"}, "run_times": {"this_property": ["r²SCAN single point with band energies, 3 runs (5 atoms, 500 k-points): from 9 s (bands at 40 k-points) to 14 s (bands at 320 k-points) on 4 vCPUs (AMD EPYC), summing to 32 s.", "BoltzTraP2, band interpolation and Boltzmann transport, 2 runs (5 atoms, 6 bands): 3 s (85 irreducible k-points) and 4 s (40 irreducible k-points) on 4 vCPUs (Intel Xeon).", "Together these used 2.6 vCPU-minutes."]}}